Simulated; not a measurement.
{"formula": "TmAuAl", "space_group": "Pnma", "property": "orbital make-up of the electronic states", "method": {"name": "r²SCAN, with Löwdin's projections of the states", "program": "our DFT code", "known_error": "In our tests on 61 crystals, our DFT code and VASP agreed within 0.05 eV on a centre and 1 point on a share nine times in ten, but another choice of orbitals often changes a share by 10 to 60% of itself, and typically moves a centre by 0.1 eV, or by 0.3 for an early metal's d and 0.7 for a metal's p."}, "notes": ["Our DFT code projects the states on free atoms' orbitals, made orthogonal by Löwdin's method, and our own script averages over energy, so counts and shares are approximate.", "A shell's centre is the mean energy of the middle 80% of its filled states, over all its element's atoms, and its marks are the means around their 10% and 90% points. Its count includes its share of the bonds, so a formally empty shell has one too.", "Energies are from the Fermi level, and states are counted down to −12 eV, or −17 for Tm 5d and Al 3p. A shell may have gaps between its marks, so its centre is a mean and needn't be a level. Weight in a distant band can pull a mark far out, and the centre too.", "Densities of states are of both spins, and are converged to about 5%, except beside narrow peaks and in dips. Those at the Fermi level are averaged over about 0.1 eV, so beside a steep edge they take in its tail.", "The rest of the states lies in shells that aren't named, such as most elements' outer s, or in no orbital, as between the atoms. Most metals' empty p shells aren't projected on, so their neighbours' counts and shares take in part of that weight.", "The d shell of Tm is wide enough to take in part of the neighbours' states, so its weight in the filled states and at the Fermi level can be too high.", "These states are calculated without spin–orbit coupling, which would split Au 5d.", "The remaining notes are on the crystal's structure and ground state.", "Tm is calculated as trivalent, with its 4f electrons held in the core, so their moment and levels are left out. Its PAW file is pslibrary's, regenerated with an added f projector that was set by agreement with VASP.", "The ground state's values with spin–orbit coupling are our DFT code's without it, plus the changes that VASP finds in r²SCAN, since our DFT code can't add it with our PAW files that hold 4f electrons in the core."], "values": {"filled_shells": {"Tm 5d": {"electrons_per_atom": 2.1, "centre_eV": -2.65, "lower_mark_eV": -6.6, "upper_mark_eV": -0.3}, "Au 5d": {"electrons_per_atom": 9.5, "centre_eV": -5.6, "lower_mark_eV": -6.4, "upper_mark_eV": -4.6}, "Al 3p": {"electrons_per_atom": 2.5, "centre_eV": -2.9, "lower_mark_eV": -6.6, "upper_mark_eV": -0.5}}, "states_at_the_fermi_level_per_eV_per_atom": 0.47, "mean_states_per_eV_per_atom_in_ranges_from_the_fermi_level": {"−1.5 to 0 eV": 0.54, "−0.3 to 0 eV": 0.46, "0 to 0.3 eV": 0.42, "0 to 1.5 eV": 0.5}, "shares_at_the_fermi_level_percent": {"Tm 5d": 52, "Al 3p": 27, "Au 5d": 5, "the rest": 16}, "states_at_the_fermi_level_per_eV_per_atom_of_its_element": {"Tm 5d": 0.73, "Au 5d": 0.076, "Al 3p": 0.38}}, "structure": {"cell": {"a": 7.068, "b": 4.395, "c": 7.716}, "sites": [["Tm", "4c", 0.0086, 0.25, 0.1975], ["Au", "4c", 0.2834, 0.25, 0.9044], ["Al", "4c", 0.1721, 0.25, 0.5775]], "relaxed_in": "r²SCAN", "starting_structure": "a calculated one from the Materials Project"}, "ground_state": {"method": "r²SCAN", "program": "our DFT code", "energy_above_hull_meV_per_atom": 5, "magnetic_order_without_4f_moments": "none"}, "notes_on_the_results": {"notes": ["Within 1.5 eV of the Fermi level the density of states, per eV and atom and averaged over about 0.1 eV, is highest (0.92) at +1.05 eV. It stays above half of that from +0.83 to +1.43 eV. Within 1.5 eV of the Fermi level it is lowest (0.29) at +0.70 eV.", "The remaining notes are on the crystal's structure and ground state.", "The crystal lies 5 meV per atom above another structure of this formula, one built by analogy with a form of LuAuAl, in space group P-62m."]}, "run_times": {"this_property": ["Our DFT code, r²SCAN single point with density of states (12 atoms, 200 k-points, 1,350-point k-mesh for the density of states): 31 s on 16 vCPUs (AMD EPYC)."]}}